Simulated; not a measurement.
{"material": "amorphous SiO₂/largely crystalline HfO₂ with an oxide layer of 50% Ce and 50% Te", "family": "dipole layers between amorphous silica and largely crystalline hafnia", "design": {"dopant": "Ce", "codopant": "Te", "share": 50}, "added_cations_1e14_per_cm2": {"Ce": 3.63, "Te": 3.63}, "method": "Learned potentials made this structure. NEP89 quenched the two films, and PET-MAD relaxed them, and then, with every mass set to 25 u, melted the middle of the stack at 5000 K, held it at 3200 K for 4.5 ps, cooled it to 1400 K in 9 ps and then to 100 K, and relaxed it. r²SCAN at 500 eV (PAW, Γ point, dipole correction) then relaxed it for up to 12 steps, towards 0.12 eV/Å. Atoms tagged 0 stayed where the potentials put them, and those tagged 2 moved as one body. The undoped stacks' and crystalline oxides' values were calculated beforehand in the DFT code, with the same PAW files. A threshold shift is the vacuum step of a blank, which is the same stack with a layer of HfO₂, less this stack's.", "check_against_measurements": "This method missed its check: for six elements, differences between mean shifts were 0.32 V off, where 0.25 was allowed and predicting no change gives 0.44. That supports a large change's direction, and not its size. The other quantities are unchecked. No measured shift was compared for Ce. No measured shift was compared for Te.", "limits": "There is no silicon channel, gate metal or fixed charge, and the layer was put at the interface by hand. The potentials have no explicit long-range electrostatics. PET-MAD's energies favour large dipoles more than r²SCAN's do, so it probably exaggerates differences between layers. The slab's free faces can set its gap. The melt's height is fixed by an assumed volume for each oxide, which the added thickness mostly repeats.", "note": "This is one small glass. Its step scatters from glass to glass by 0.6 to 1.2 V, depending on the layer, so only the mean of many is a prediction. A state's shares are as the DFT code divides it among the atoms, and another division would give other shares.", "zero_of_the_shifts": "The blank only adds HfO₂ to HfO₂, which should shift nothing, yet its vacuum step lies 0.26 ± 0.05 V from that of the stack with no layer, for an unknown cause. So the zero of these shifts is unsure by about that much, and those from the blank were mostly more negative than the measured ones.", "threshold_shift_of_all_cells_V": {"mean": -0.607, "standard_error": 0.07, "cells": 121, "mean_from_the_stack_with_no_layer": -0.352}, "r2SCAN": {"vacuum_step_hafnia_less_silica_eV": -2.336, "slab_gap_eV": 1.676, "highest_filled_state_shares": {"Si": 0.01, "O": 0.83, "Hf": 0.01, "Te": 0.06, "Ce": 0.1}, "lowest_empty_state_shares": {"Si": 0.0, "O": 0.03, "Hf": 0.0, "Te": 0.0, "Ce": 0.97}, "threshold_shift_V": 0.72, "largest_force_left_eV_per_angstrom": 0.115, "dopants": {"Ce": {"effective_coordination_number": 4.3, "oxygen_bond_angstrom": 2.176, "share_of_its_oxygens_on_Si": 0.31, "share_of_its_oxygens_on_Hf": 0.38}, "Te": {"effective_coordination_number": 3.44, "oxygen_bond_angstrom": 1.938, "share_of_its_oxygens_on_Si": 0.15, "share_of_its_oxygens_on_Hf": 0.62}}, "Si_O_Si_bridges": 46, "oxygens_on_one_Si": 5, "O_O_bonds": 0}, "structure_from_the_learned_potentials": {"cell_angstrom": [10.5, 10.5, 30.0], "elements": "Si O Si O O O O O O Si O O O O Si Si O Si O Si O O O O Si O Si Si O O Si O O Si Si Si O O O Si O Si O O O Si Si Si Si O O O O O O O O O O O Si Si O O Si O O Si O O O O Hf O O O O O O O O O O O Hf Hf Hf O Hf O O O O O Hf Hf O O Hf O Hf O O O Hf O O O O Hf Hf O O Hf O O O O Hf Hf O O Hf Hf O O Hf O O Hf O O O Hf Hf O O O Hf O Hf O Hf O Te Te O O O O Te Ce O Te O O O O Ce Ce O O O O Ce O O O", "tags": "111010101100101011100001100001100000100110101101111001101110001000011100111121222112111212221112212122221211222122212111211211122111122112212222111111111111111111111111", "positions_angstrom": [[5.845, 7.736, 13.084], [0.08, 0.786, 10.404], [3.029, 8.242, 11.856], [9.895, 1.526, 6.303], [6.714, 2.539, 12.561], [2.95, 8.216, 5.581], [0.681, 3.438, 20.404], [3.954, 6.67, 9.006], [9.307, 2.247, 12.128], [10.211, 0.911, 11.971], [7.539, 0.433, 5.535], [5.524, 9.154, 5.506], [1.712, 7.285, 11.802], [8.316, 4.594, 7.947], [6.984, 8.888, 10.84], [4.426, 3.384, 8.829], [2.685, 3.812, 12.626], [7.258, 4.391, 9.157], [1.878, 2.593, 10.487], [0.412, 2.685, 6.846], [1.203, 8.597, 7.492], [1.874, 0.763, 8.471], [1.94, 2.366, 6.43], [7.311, 5.69, 10.089], [8.134, 6.24, 11.394], [10.326, 4.081, 6.281], [7.068, 9.426, 5.976], [8.041, 10.284, 8.576], [0.317, 2.795, 8.475], [5.844, 8.303, 9.85], [2.575, 0.558, 13.156], [9.375, 7.399, 7.527], [2.1, 6.208, 7.076], [9.219, 7.242, 5.909], [4.06, 9.236, 6.236], [2.875, 1.327, 7.281], [1.03, 1.19, 12.93], [3.12, 4.274, 8.501], [8.546, 5.795, 5.584], [7.977, 3.157, 11.768], [6.322, 9.114, 12.311], [1.636, 7.568, 6.303], [8.187, 7.852, 10.933], [5.764, 4.244, 8.476], [7.685, 3.164, 10.166], [3.155, 2.811, 11.459], [8.265, 1.59, 6.412], [4.377, 8.207, 9.237], [0.634, 6.847, 10.651], [4.402, 3.143, 10.451], [7.573, 10.228, 10.114], [0.289, 7.352, 5.376], [3.415, 0.221, 6.237], [9.853, 6.134, 11.303], [3.357, 8.806, 10.36], [9.588, 9.929, 8.24], [8.296, 4.67, 12.272], [3.541, 1.366, 12.142], [9.574, 9.991, 12.486], [7.849, 1.303, 7.99], [10.303, 8.498, 8.29], [2.657, 5.803, 8.55], [1.442, 5.888, 9.618], [7.112, 9.356, 7.608], [8.732, 4.411, 6.403], [4.313, 8.902, 7.787], [8.168, 8.371, 5.375], [1.016, 1.72, 9.465], [2.551, 9.496, 12.769], [0.162, 8.144, 9.809], [4.19, 2.051, 7.926], [7.878, 3.098, 5.91], [4.331, 10.238, 19.203], [0.041, 5.741, 14.298], [0.805, 6.034, 20.844], [7.79, 8.714, 20.739], [0.806, 4.42, 24.624], [2.643, 3.78, 18.882], [4.307, 4.421, 24.624], [0.807, 9.67, 24.625], [9.559, 2.011, 22.615], [4.31, 3.507, 20.753], [4.386, 5.961, 17.217], [7.807, 9.668, 24.624], [7.833, 10.164, 19.27], [4.298, 5.058, 19.116], [6.119, 7.557, 20.543], [4.308, 9.669, 24.624], [2.611, 7.676, 20.51], [6.058, 9.986, 22.805], [6.056, 2.013, 22.615], [9.558, 9.986, 22.804], [6.101, 8.976, 18.786], [6.701, 1.779, 15.227], [6.234, 2.054, 17.19], [2.556, 8.519, 24.195], [4.304, 7.229, 24.562], [9.282, 3.599, 14.681], [9.558, 3.269, 24.197], [9.531, 9.013, 18.967], [4.308, 5.854, 23.094], [7.809, 4.42, 24.625], [7.81, 7.228, 24.565], [4.309, 1.979, 24.571], [9.45, 7.459, 20.458], [2.557, 4.738, 22.806], [4.382, 8.716, 20.699], [4.582, 0.47, 17.299], [9.558, 4.733, 22.802], [6.058, 3.269, 24.198], [9.558, 8.518, 24.196], [7.925, 3.486, 20.292], [0.807, 7.227, 24.569], [4.309, 0.607, 23.099], [2.552, 7.265, 22.611], [5.797, 3.666, 18.738], [0.808, 1.978, 24.57], [2.546, 1.089, 18.962], [7.692, 4.879, 18.557], [0.808, 10.135, 19.251], [2.559, 2.017, 22.616], [4.289, 0.957, 20.902], [9.494, 2.27, 20.6], [2.557, 3.271, 24.199], [0.789, 8.589, 20.685], [9.4, 5.968, 19.019], [2.613, 2.359, 20.501], [6.059, 4.737, 22.806], [6.058, 7.262, 22.613], [6.063, 2.498, 20.547], [7.777, 6.22, 21.029], [5.766, 7.768, 14.7], [6.135, 6.236, 19.007], [7.809, 0.604, 23.097], [0.807, 5.856, 23.095], [7.873, 0.915, 20.982], [4.299, 6.177, 20.878], [7.807, 1.978, 24.567], [0.809, 0.606, 23.098], [6.402, 4.541, 14.649], [7.81, 5.853, 23.095], [9.561, 7.262, 22.613], [6.057, 8.519, 24.195], [2.558, 9.99, 22.807], [5.635, 2.906, 14.152], [0.968, 5.01, 19.141], [9.419, 0.266, 14.993], [2.6, 9.096, 18.954], [7.568, 6.034, 16.821], [4.314, 7.48, 12.502], [9.542, 1.218, 16.699], [2.847, 1.724, 16.611], [9.589, 1.128, 18.983], [10.079, 9.16, 14.174], [2.477, 6.308, 18.995], [0.608, 0.151, 17.164], [7.878, 0.36, 17.24], [8.704, 8.013, 14.503], [5.803, 7.27, 16.783], [8.414, 5.493, 14.651], [7.923, 3.255, 17.449], [6.187, 1.101, 19.121], [4.615, 2.935, 16.343], [2.958, 0.75, 14.687], [0.754, 3.848, 13.898], [1.447, 3.042, 15.754], [0.821, 0.896, 20.944], [6.977, 6.594, 12.676]]}, "structure_after_r2SCAN": {"cell_angstrom": [10.5, 10.5, 30.0], "elements": "Si O Si O O O O O O Si O O O O Si Si O Si O Si O O O O Si O Si Si O O Si O O Si Si Si O O O Si O Si O O O Si Si Si Si O O O O O O O O O O O Si Si O O Si O O Si O O O O Hf O O O O O O O O O O O Hf Hf Hf O Hf O O O O O Hf Hf O O Hf O Hf O O O Hf O O O O Hf Hf O O Hf O O O O Hf Hf O O Hf Hf O O Hf O O Hf O O O Hf Hf O O O Hf O Hf O Hf O Te Te O O O O Te Ce O Te O O O O Ce Ce O O O O Ce O O O", "tags": "111010101100101011100001100001100000100110101101111001101110001000011100111121222112111212221112212122221211222122212111211211122111122112212222111111111111111111111111", "positions_angstrom": [[5.838, 7.723, 13.037], [0.07, 0.764, 10.38], [3.03, 8.227, 11.845], [9.895, 1.526, 6.303], [6.763, 2.502, 12.552], [2.95, 8.216, 5.581], [0.638, 3.729, 20.342], [3.954, 6.67, 9.006], [9.345, 2.265, 12.099], [10.206, 0.899, 11.94], [7.539, 0.433, 5.535], [5.524, 9.154, 5.506], [1.703, 7.286, 11.799], [8.316, 4.594, 7.947], [6.981, 8.893, 10.82], [4.426, 3.384, 8.829], [2.696, 3.79, 12.627], [7.256, 4.39, 9.143], [1.844, 2.588, 10.505], [0.412, 2.685, 6.846], [1.203, 8.597, 7.492], [1.874, 0.763, 8.471], [1.94, 2.366, 6.43], [7.305, 5.694, 10.07], [8.142, 6.242, 11.357], [10.326, 4.081, 6.281], [7.068, 9.426, 5.976], [8.041, 10.284, 8.576], [0.317, 2.795, 8.475], [5.844, 8.297, 9.842], [2.575, 0.54, 13.137], [9.375, 7.399, 7.527], [2.1, 6.208, 7.076], [9.219, 7.242, 5.909], [4.06, 9.236, 6.236], [2.875, 1.327, 7.281], [1.022, 1.126, 12.908], [3.12, 4.274, 8.501], [8.546, 5.795, 5.584], [7.998, 3.152, 11.74], [6.313, 9.11, 12.294], [1.636, 7.568, 6.303], [8.186, 7.858, 10.924], [5.764, 4.244, 8.476], [7.684, 3.161, 10.148], [3.141, 2.793, 11.446], [8.265, 1.59, 6.412], [4.375, 8.206, 9.23], [0.634, 6.85, 10.638], [4.39, 3.134, 10.449], [7.57, 10.238, 10.114], [0.289, 7.352, 5.376], [3.415, 0.221, 6.237], [9.852, 6.133, 11.292], [3.357, 8.806, 10.358], [9.588, 9.929, 8.24], [8.294, 4.667, 12.239], [3.532, 1.34, 12.11], [9.517, 10.009, 12.469], [7.849, 1.303, 7.99], [10.303, 8.498, 8.29], [2.657, 5.803, 8.55], [1.444, 5.886, 9.62], [7.112, 9.356, 7.608], [8.732, 4.411, 6.403], [4.313, 8.902, 7.787], [8.168, 8.371, 5.375], [1.009, 1.715, 9.456], [2.59, 9.466, 12.794], [0.161, 8.152, 9.812], [4.19, 2.051, 7.926], [7.878, 3.098, 5.91], [4.327, 10.486, 19.204], [-0.02, 5.792, 14.228], [0.793, 6.313, 20.807], [7.787, 8.978, 20.731], [0.801, 4.731, 24.607], [2.621, 4.055, 18.89], [4.303, 4.731, 24.607], [0.802, 9.98, 24.608], [9.554, 2.322, 22.598], [4.302, 3.778, 20.743], [4.383, 6.193, 17.219], [7.802, 9.979, 24.607], [7.838, 10.408, 19.267], [4.296, 5.308, 19.108], [6.117, 7.81, 20.513], [4.304, 9.979, 24.607], [2.606, 7.95, 20.487], [6.053, 10.297, 22.788], [6.051, 2.324, 22.598], [9.554, 10.296, 22.787], [6.094, 9.191, 18.786], [6.678, 1.828, 15.223], [6.182, 2.218, 17.145], [2.552, 8.829, 24.178], [4.299, 7.539, 24.545], [9.252, 3.639, 14.626], [9.554, 3.58, 24.18], [9.529, 9.219, 18.958], [4.303, 6.164, 23.077], [7.805, 4.73, 24.608], [7.805, 7.538, 24.548], [4.304, 2.29, 24.554], [9.441, 7.7, 20.43], [2.552, 5.049, 22.789], [4.378, 8.99, 20.692], [4.597, 0.643, 17.292], [9.554, 5.044, 22.785], [6.053, 3.579, 24.181], [9.554, 8.829, 24.178], [7.9, 3.738, 20.26], [0.803, 7.538, 24.551], [4.304, 0.917, 23.082], [2.547, 7.575, 22.594], [5.76, 3.883, 18.7], [0.804, 2.289, 24.553], [2.537, 1.346, 18.941], [7.658, 5.06, 18.496], [0.788, 10.389, 19.248], [2.555, 2.327, 22.599], [4.286, 1.243, 20.882], [9.473, 2.526, 20.569], [2.553, 3.581, 24.182], [0.785, 8.867, 20.682], [9.364, 6.173, 19.01], [2.592, 2.628, 20.468], [6.054, 5.047, 22.789], [6.054, 7.572, 22.596], [6.044, 2.745, 20.515], [7.769, 6.502, 21.028], [5.761, 7.779, 14.653], [6.144, 6.454, 18.998], [7.804, 0.914, 23.08], [0.802, 6.166, 23.078], [7.861, 1.19, 20.976], [4.298, 6.457, 20.865], [7.803, 2.288, 24.55], [0.804, 0.917, 23.081], [6.344, 4.537, 14.544], [7.805, 6.164, 23.078], [9.556, 7.572, 22.596], [6.053, 8.83, 24.177], [2.554, 10.301, 22.79], [5.636, 2.889, 14.072], [0.957, 5.279, 19.092], [9.398, 0.239, 14.989], [2.59, 9.353, 18.936], [7.508, 6.164, 16.75], [4.314, 7.439, 12.47], [9.515, 1.32, 16.582], [2.811, 1.836, 16.531], [9.574, 1.334, 18.989], [10.028, 9.152, 14.126], [2.475, 6.568, 18.993], [0.585, 0.335, 17.158], [7.894, 0.481, 17.221], [8.621, 8.059, 14.441], [5.811, 7.495, 16.766], [8.334, 5.52, 14.582], [7.89, 3.419, 17.429], [6.19, 1.321, 19.11], [4.579, 3.073, 16.297], [2.962, 0.764, 14.664], [0.695, 3.922, 13.781], [1.405, 3.08, 15.655], [0.821, 1.194, 20.93], [6.976, 6.586, 12.649]]}, "run_times": ["melt and quench of 2 cells with the learned potential PET-MAD, 64 runs (168 atoms): 3,313 to 7,117 s each on 4 vCPUs (AMD EPYC).", "r²SCAN relaxation, 127 runs (168 atoms): 425 to 18,325 s each on 16 vCPUs (AMD EPYC, Intel Xeon).", "HSE06 single point, 4 runs (168 atoms): 764 to 3,109 s each on 16 vCPUs (AMD EPYC, Intel Xeon)."]}